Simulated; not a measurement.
{"formula": "Y2BiO2", "space_group": "I4/mmm", "property": "Raman spectrum", "method": {"name": "harmonic modes at Γ, from force constants by perturbation theory in r²SCAN", "program": "The DFT code, with our own scripts for the modes and their symmetries", "known_error": "In our tests on 8 metals, half of 23 measured Raman lines were met within 2.1%, but three were 13 to 15% off."}, "notes": ["The lines' areas aren't calculated.", "The k-points can move a metal's low modes far: in our tests a denser mesh raised one by half in one metal, and made a large imaginary one real in another.", "Wavevectors q are in the reciprocal axes of the conventional cell.", "The vibrations are calculated without spin–orbit coupling, which can shift them with such heavy atoms."], "caution": "Some of these results are doubtful; see the notes after them.", "structure": {"cell": {"a": 3.869, "c": 13.49}, "sites": [["Y", "4e", 0, 0, 0.3314], ["Bi", "2a", 0, 0, 0], ["O", "4d", 0, 0.5, 0.25]], "relaxed_in": "r²SCAN", "starting_structure": "a calculated one from the Materials Project"}, "values": {"lines_allowed_by_symmetry": 4, "strongest_line_cm-1": null, "strongest_line_percent_of_area": null, "strongest_line_efficiency_1e-9_per_cm_per_sr": null, "total_efficiency_1e-9_per_cm_per_sr": null, "lines": [{"frequency_cm-1": 164, "symmetry": "Eg", "kinetic_energy_and_motion": "Y 99%"}, {"frequency_cm-1": 251, "symmetry": "A1g", "kinetic_energy_and_motion": "Y 100%"}, {"frequency_cm-1": 350, "symmetry": "B1g", "kinetic_energy_and_motion": "O 100%; stretches Y–O"}, {"frequency_cm-1": 537, "symmetry": "Eg", "kinetic_energy_and_motion": "O 99%; stretches Y–O"}], "optical_modes_by_where_symmetry_allows_them": {"Raman": "A1g + B1g + 2Eg", "infrared": "2A2u + 2Eu"}}, "ground_state": {"method": "r²SCAN", "program": "dft", "energy_above_hull_meV_per_atom": 0, "magnetic_order": "none"}, "notes_on_the_results": {"notes": ["In r²SCAN the crystal has no gap, so any laser would be in resonance.", "Its harmonic spectrum, by frozen waves, leaves it unsettled whether any mode is imaginary. The lowest came out at 14i cm⁻¹ at q = (1/5, 1/5, 0)."]}, "run_times": {"this_property": ["r²SCAN DFPT Γ-point phonons with their ground state (5 atoms, 972 k-points): 53 s on 16 vCPUs (AMD EPYC)."]}}